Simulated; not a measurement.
{"formula": "Ag2SiAs2", "space_group": "I-42d", "property": "refractive index and optical absorption", "method": {"name": "r²SCAN by independent particles, moved to HSE06's gap, without excitons, local fields, phonons or spin–orbit coupling", "program": "dft", "known_error": "In our tests on 54 crystals with direct gaps over 1.2 eV, it missed the refractive index measured below the gap by 3% on average, while Abbe numbers were about a quarter too high, and absorption near the edge was often only half the measured."}, "notes": ["The onsets share the error of HSE06's gap. In our tests on 80 compounds of Cu or Ag, HSE06 missed the measured gap by 0.35 eV on average, and was usually too narrow."], "caution": "Some of these results are doubtful; see the notes after them.", "values": {"refractive_index_at_long_wavelengths": 3.66, "electronic_permittivity": 13.4, "refractive_index_at_589_nm": 4.63, "refractive_index_at_589_nm_by_polarisation": {"across c": 4.67, "along c": 4.57}, "birefringence_at_long_wavelengths": 0.05, "birefringence_at_589_nm": 0.102, "abbe_number": null, "onset_of_direct_absorption_at_1_per_μm_eV": 1.16, "onset_above_band_gap_eV": 0.6, "onset_of_direct_absorption_at_10_per_μm_eV": 2.24, "direct_absorption_at_589_nm_per_μm": 7.2, "efficiency_of_an_ideal_solar_cell_0.5_μm_thick_by_direct_absorption_percent": 12.4}, "structure": {"cell": {"a": 6.812, "c": 8.878}, "sites": [["Ag", "8d", 0.4434, 0.25, 0.125], ["Si", "4a", 0, 0, 0], ["As", "8d", 0.8255, 0.25, 0.125]], "relaxed_in": "r²SCAN", "starting_structure": "a guess, made by putting other elements into another crystal's structure, and relaxing or resizing it with learned potentials"}, "ground_state": {"method": "r²SCAN", "program": "dft", "energy_above_hull_meV_per_atom": 56, "magnetic_order": "none"}, "notes_on_the_results": {"notes": ["Every transition is moved up by 0.19 eV, which makes the least direct gap 0.57 eV, as in HSE06. That is also its band gap, to within 0.02 eV.", "The transition across r²SCAN's least direct gap, at Γ, is forbidden or nearly so: its Kane energy 2|p|²/m is under 0.01 eV. The first transition at that point whose mean Kane energy is 1 eV or more lies 0.05 eV higher.", "Direct absorption that is under 1 per μm, but can still matter in a thick piece, begins at the least direct gap of 0.57 eV.", "Some polarisation reaches 1 per μm at 0.65 eV, and at 1.59 eV all of them do, a spread of 0.94 eV. By axis, it is first reached at 1.59 eV across c and 0.65 eV along c.", "Up to 8 eV, the mean ε₂, smoothed, has a peak of 23 at 3.3 eV.", "Light of 589 nm lies above the direct gap, so the index there is the real part of a complex one, which we haven't tested and which can change fast with the wavelength. The mean index rises by 0.6759 from 656 to 486 nm, for an Abbe number of 5.4, which doesn't count, since the crystal absorbs at or near those wavelengths.", "Sunlight (AM1.5G) offers 64.2 mA/cm² above the band gap of 0.56 eV, of which a film 500 nm thick on a mirror, with no reflection at its front, absorbs 46.6. With only the radiative loss of a perfect absorber with that gap, a film's efficiency would be 12.4%.", "The remaining notes are on the crystal's structure and ground state.", "In r²SCAN, a gap as narrow as this crystal's is often half the real one, or less."]}, "run_times": {"this_property": ["HSE06 single point with band energies (10 atoms, 75 k-points, bands at 1 k-point): 68 s on 16 vCPUs (AMD EPYC).", "r²SCAN single point with independent-particle optics, 2 runs (10 atoms, 192 k-points): 26 s (1 k-point for the optics, 13 empty bands) and 13 min (40 empty bands) on 4 vCPUs (AMD EPYC).", "Together these used 70 vCPU-minutes."]}}